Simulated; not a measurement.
{"formula": "Cu3ZnF8", "space_group": "Cm", "property": "magnetic ordering temperature, exchange couplings and magnons", "method": {"name": "r²SCAN+U (U = 3 eV on Cu) fit to collinear orders' energies, with a classical Monte Carlo", "program": "The DFT code and UppASD 6.0.2", "known_error": "Our tests had too few crystals with such spins to give its error."}, "notes": ["The couplings are from the energies of collinear orders, with the relaxed crystal held. 26 runs were made, in cells of up to 24 atoms. The k-meshes have 36 to 72 points.", "The Curie–Weiss temperature is much rougher than an ordering temperature, and can have the wrong sign where couplings compete.", "With the same couplings, quantum spins S would have mean-field and Curie–Weiss temperatures (S + 1)/S times as large as these classical ones.", "With a U the couplings and magnons may still be too strong. Classical spins order too low, which can hide that in the temperature.", "An element's sites are numbered as they come in the structure.", "The remaining notes are on the crystal's structure and ground state.", "In our tests on five chlorides and bromides, the gap in r²SCAN with a U was up to 1.5 eV too narrow. We have tested no fluoride, whose gap may be several eV too narrow.", "r²SCAN+U can choose the wrong magnetic order, or give one to a crystal that really has none."], "caution": "Some of these results are doubtful; see the notes after them.", "values": {"neel_temperature_K": null}, "structure": {"cell": {"a": 13.474, "b": 3.833, "c": 6.598, "beta": 110.52}, "sites": [["Cu", "2a", 0, 0, 0], ["Cu", "2a", 0.0967, 0, 0.5875], ["Cu", "2a", 0.2994, 0, 0.0049], ["Zn", "2a", 0.3915, 0, 0.5945], ["F", "2a", 0.0762, 0, 0.2961], ["F", "2a", 0.1303, 0, 0.8865], ["F", "2a", 0.267, 0, 0.6942], ["F", "2a", 0.3135, 0, 0.2947], ["F", "2a", 0.4766, 0, 0.9662], ["F", "2a", 0.5401, 0, 0.5699], ["F", "2a", 0.8345, 0, 0.0159], ["F", "2a", 0.9229, 0, 0.681]], "relaxed_in": "r²SCAN+U (U = 3 eV on Cu)", "starting_structure": "a calculated one from the Alexandria database"}, "ground_state": {"method": "r²SCAN+U", "program": "dft", "energy_above_hull_meV_per_atom": 77, "magnetic_order": "antiferromagnetic"}, "notes_on_the_results": {"notes": ["Without a U, this fit gave KCuF₃ five times its measured temperature, so with spins on Cu none of the figures below is given as a value.", "They are fitted to E = −Σ J e·e over pairs of unit vectors, so a positive J favours parallel spins. There are 16 couplings, out to 5.9 Å, which take in those of longer bonds. Of the couplings, 7 are too small to tell from none, and taken as none. The fit misses the energies by 0.08 meV per spin, where those energies span 20 meV per spin. The spins are Cu1 1.0, Cu2 1.0 and Cu3 1.0 μB, by the orders' net moments.", "The chief couplings in meV, each with the first atom's number of such neighbours and how their spins lie: Cu2–Cu3 −0.47 (1 at 3.13 Å, opposed), −0.10 (2 at 5.92 Å, half opposed); Cu1–Cu2 +0.19 (1 at 3.40 Å, parallel), −16.0 (1 at 3.63 Å, opposed), −0.18 (2 at 5.28 Å, parallel); Cu1–Cu1 −5.2 (2 at 3.83 Å, opposed); Cu2–Cu2 −1.8 (2 at 3.83 Å, opposed); Cu3–Cu3 −5.5 (2 at 3.83 Å, opposed); Cu1–Cu3 −0.07 (2 at 5.56 Å, parallel).", "All of one atom's couplings add up to: Cu1 +26.1, Cu2 +19.9, Cu3 +11.4 meV. In such a sum each counts as positive where it favours this order. In the model, parallel spins lie 19 meV per spin above this order, with the structure held.", "This order isn't quite stable in the model, but cooling it in UppASD finds nothing that is lower by a thousandth of its energy.", "In a classical Monte Carlo (UppASD) it orders at 7.4 K, against 90 K in mean field. Its couplings of over a twentieth of the strongest join the spins only into chains. The Monte Carlo's figure then rests on what little holds the order together, and on the shape of the sample that was simulated, so it isn't given as a value. Whether and where the real crystal orders would also depend on quantum fluctuations and on the anisotropy, which is left out. The Curie–Weiss temperature is −76 K for these classical spins.", "Magnons, by UppASD's linear spin-wave theory without anisotropy: their band is 42 meV wide, and long waves travel at 14 km/s in the fastest direction. The long waves' speed in the slowest direction couldn't be settled."]}, "run_times": {"this_property": ["r²SCAN+U single point, 22 runs (24 atoms, 36 k-points, spin-polarised): 11 to 35 s each on 16 vCPUs (AMD EPYC), summing to 6.7 min.", "r²SCAN+U single point, 4 runs (12 atoms, 72 k-points, spin-polarised): 20 to 22 s each on 4 vCPUs (AMD EPYC), summing to 85 s.", "UppASD, classical Heisenberg Monte Carlo temperature scan with the model's ground state and spin waves (6 spins and 24 couplings per cell, supercells of some thousands of spins): 41 s on 16 vCPUs (AMD EPYC).", "Together these used 2.1 vCPU-hours."]}}